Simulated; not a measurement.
{"material": "amorphous Sb₁₀Te₇₅Se₁₅", "nominal_atomic_percent": {"Sb": 10.0, "Se": 15.0, "Te": 75.0}, "how_its_cells_were_made": "A learned potential (a NEP) cooled 6 melts of about 100 atoms (starting temperature 1200 K) at 0.7 to 2.1 K/ps, under 0.3 GPa, and another, PET-MAD, annealed them. VASP, in r²SCAN+rVV10 without spin, then relaxed each glass's atoms and volume at 0 K. The melts were cooled under a load, which was chosen to bring six trial glasses near their measured densities. So fast a quench leaves more disorder than a real glass has, and the composition may really crystallise or unmix.", "cell": "Number 4 of 6. One cell's values scatter about the glass's.", "atoms_in_the_cell": {"Sb": 10, "Se": 15, "Te": 75}, "structure": {"method": "A learned potential's quench, last relaxed in r²SCAN+rVV10 by our DFT code.", "cubic_cell_side_angstrom": 15.144, "positions_angstrom": {"Sb": [[6.22, 7.84, 1.95], [2.37, 13.6, 0.35], [14.37, 6.11, 2.56], [11.41, 8.53, 1.24], [11.77, 2.87, 1.8], [9.26, 2.2, 4.7], [0.52, 11.24, 12.89], [8.38, 10.63, 3.77], [9.2, 14.34, 2.23], [3.39, 13.8, 11.67]], "Se": [[1.35, 11.23, 0.28], [11.39, 0.4, 2.83], [7.3, 8.19, 4.33], [7.58, 3.83, 5.89], [5.64, 5.29, 10.36], [12.27, 5.88, 1.05], [10.13, 11.28, 1.62], [2.52, 13.89, 4.56], [1.4, 14.44, 13.23], [4.92, 1.63, 12.54], [2.73, 11.25, 11.58], [10.49, 4.19, 3.66], [10.52, 5.81, 7.52], [8.44, 8.13, 0.58], [2.17, 5.56, 0.68]], "Te": [[7.12, 5.24, 12.93], [2.17, 2.59, 9.5], [14.61, 3.29, 3.32], [4.97, 12.95, 14.13], [0.17, 15.02, 5.4], [12.71, 9.16, 9.04], [14.61, 14.76, 1.31], [13.21, 6.43, 5.11], [1.66, 14.75, 9.35], [12.81, 9.51, 4.87], [0.09, 4.86, 13.14], [3.88, 5.67, 6.48], [4.98, 0.06, 7.17], [12.88, 11.46, 10.5], [13.84, 3.1, 7.1], [11.19, 7.07, 12.57], [3.73, 11.82, 7.88], [9.5, 2.52, 15.05], [1.0, 6.37, 5.65], [6.54, 4.98, 2.12], [12.78, 13.65, 8.44], [12.43, 9.34, 13.75], [3.22, 8.56, 3.27], [8.02, 2.55, 8.12], [9.5, 11.36, 7.55], [4.88, 8.69, 13.91], [6.93, 14.33, 10.2], [7.0, 8.39, 12.13], [5.32, 3.09, 9.17], [5.53, 0.46, 14.7], [13.93, 9.48, 2.32], [11.4, 3.43, 13.11], [6.41, 11.07, 1.66], [3.98, 5.04, 3.7], [12.57, 0.75, 6.3], [6.74, 13.85, 5.52], [3.1, 7.41, 12.07], [1.34, 9.13, 5.8], [0.52, 8.34, 12.81], [13.73, 1.45, 14.37], [0.89, 11.92, 7.63], [14.57, 12.77, 3.84], [2.32, 2.94, 12.82], [4.06, 4.33, 14.55], [11.99, 14.22, 13.34], [9.44, 4.53, 11.36], [5.32, 8.04, 6.97], [10.21, 8.41, 4.36], [4.14, 11.18, 3.25], [4.52, 2.17, 5.32], [10.09, 8.75, 10.56], [11.95, 12.38, 4.63], [7.0, 10.69, 8.35], [10.6, 0.37, 10.29], [9.05, 11.63, 14.41], [1.53, 2.59, 6.65], [13.13, 12.6, 0.02], [9.09, 14.46, 14.48], [13.89, 4.29, 10.85], [10.85, 3.43, 8.48], [0.69, 2.52, 0.95], [6.71, 11.11, 11.26], [9.12, 12.88, 11.07], [14.15, 0.0, 10.27], [8.72, 7.02, 8.88], [7.61, 1.57, 2.41], [8.79, 5.56, 0.2], [2.47, 5.61, 9.53], [0.43, 9.26, 8.51], [3.61, 0.54, 3.2], [8.19, 1.6, 11.14], [2.06, 8.2, 0.6], [9.17, 14.03, 6.68], [14.96, 5.91, 8.75], [3.96, 9.31, 9.08]]}}, "density": {"method": "The volume that VASP's r²SCAN+rVV10 gave after the learned potential's quench.", "known_error": "It was about 4% under the measured density in 32 chalcogenide glasses and films.", "g_per_cm3": 5.72}, "thermal_conductivity": {"method": "Calculated by the harmonic theory of Allen and Feldman, in r²SCAN+rVV10 without spin, by our plane-wave PAW DFT code. That relaxed the cell's atoms again at its volume, to 0.003 eV/Å, and found its force constants by perturbation theory, at 300 eV and Γ. They were interpolated to 4×4×4 wavevectors. The long-ranged forces of the Born charges are left out in this cell, where the filled and empty levels at that k-point, which may be a defect's, lie within 0.5 eV, and the levels there are smeared by 0.05 eV. A mode's diffusivity sums its couplings to the others by the heat flux, and we gave that sum's delta function a Gaussian's standard deviation of 0.26 meV, which is four spacings of the lower half of the modes. The modes have Bose–Einstein statistics, and the structure is frozen at every temperature. Anharmonicity, the long free paths of sound waves, any electrons' heat and a film's interfaces are left out.", "known_error": "It usually reads low, and it failed its check on changes. For about 35 chalcogenide glasses and films at room temperature, it gave a median of about 0.75 of the measured value, and 0.6 to 1.15 for eight in ten. Most bulk selenides read about 0.7, as did Ge₂Sb₂Te₅, the best-measured film, while one laboratory's films and two Te-rich glasses mostly read high. It followed the changes among bulk Ge–Ga–Se glasses, but among like tellurides it did worse than assuming none. Other temperatures are unchecked, and many such glasses soften or crystallise below 600 K.", "at_300_k_w_per_m_k": 0.142, "along_x_y_and_z_at_300_k_w_per_m_k": [0.141, 0.164, 0.122], "by_temperature_w_per_m_k": {"100 K": 0.135, "150 K": 0.139, "200 K": 0.141, "250 K": 0.142, "300 K": 0.142, "400 K": 0.143, "500 K": 0.143, "600 K": 0.143}}, "notes_on_the_results": {"remarks": ["1 of the 6 melts showed Bragg peaks at first, and ended amorphous only when cooled again, faster."]}, "run_times": ["r²SCAN+rVV10 relaxation, perturbation theory and Allen–Feldman sums in our DFT code (100 atoms): 3,661 s on 16 vCPUs (AMD EPYC)."]}